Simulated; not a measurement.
{"series": "X–H → bare X + H on a nearby anion (X is the site's own atom), at the dangling bond that H109 leaves in a stack of SiO₂ on Si(001) (model 3), and in stacks of the same bonding, by the channel's share of Ge", "what_changes": "the channel's share of Ge", "about": "These values are gathered from the members' own records, and the series may have further members that aren't given here. A pair of members is compared in the methods that have both. The methods disagree on it if two put it in opposite orders, each by more than any stated margin, and it's otherwise too close to tell if one is within that margin. Signs are counted likewise. A percentage is null where the mean size is within the margin. Agreement between methods doesn't show that they're right.", "quantities": [{"quantity": "the barrier from the start, in eV", "methods_and_checks": [{"for": ["25%: a dangling bond on Si, backed by two Si and one Ge (a model of the Pb1 centre), with Si₀.₇₅Ge₀.₂₅"], "about": "Plane-wave PAW DFT, with waves that fade out about a cutoff of 510 eV and end at 561, the one k-point (¼, ¼, ¼) and 0.01 eV of Gaussian smearing. A learned potential proposed each route, and r²SCAN and HSE06 each relaxed its ends and its elastic band, unless a member's note says otherwise. The other hybrids are single points on HSE06's path, and the other functionals on r²SCAN's. Each member has its own lowest route, so the partner atoms can differ, as well as what the series changes. A route has a start and an end. Each is this route's own local minimum, with the reactants or the products side by side, and their lowest form can lie well under it. Against 10 measured activation energies of H₂'s reaction with dangling bonds and of the H's loss, with zero-point terms, HSE06 was 0.35 eV off on average (16% of their size). That missed our marks, but beat predicting no change between like cases. The others' mean misses were: HISS 0.36 eV (17%), r²SCAN 0.39 eV (18%). At the Si and Ge of a channel, its barriers counted from H₂ in the gas were on average 0.33 eV too low (21%), and its energies to free an H atom 0.48 eV too high (18%). Some of the measured barriers count from H₂ dissolved in the oxide, which could move that first error by 0.1 eV (6%) either way. Those are all in Si, SiGe, SiC or SiO₂, and no other material's, passivant's or step's energy was checked. On SiO₂ on strained Si₀.₇₅Ge₀.₂₅(001): The disorder of so small a cell leaves a built-in field of about 0.5 V/nm in the film, in HSE06, which shifts its levels with depth. The alloy's order has two planes of pure Si and two of half Ge in turn, which a trend with depth will follow. The three planes beside interface 2 have no Ge."}, {"for": ["50%: a dangling bond on Si, backed by two Si and one Ge (a model of the Pb1 centre), with Si₀.₅Ge₀.₅"], "about": "Plane-wave PAW DFT, with waves that fade out about a cutoff of 510 eV and end at 561, the one k-point (¼, ¼, ¼) and 0.01 eV of Gaussian smearing. A learned potential proposed each route, and r²SCAN and HSE06 each relaxed its ends and its elastic band, unless a member's note says otherwise. The other hybrids are single points on HSE06's path, and the other functionals on r²SCAN's. Each member has its own lowest route, so the partner atoms can differ, as well as what the series changes. A route has a start and an end. Each is this route's own local minimum, with the reactants or the products side by side, and their lowest form can lie well under it. Against 10 measured activation energies of H₂'s reaction with dangling bonds and of the H's loss, with zero-point terms, HSE06 was 0.35 eV off on average (16% of their size). That missed our marks, but beat predicting no change between like cases. The others' mean misses were: HISS 0.36 eV (17%), r²SCAN 0.39 eV (18%). At the Si and Ge of a channel, its barriers counted from H₂ in the gas were on average 0.33 eV too low (21%), and its energies to free an H atom 0.48 eV too high (18%). Some of the measured barriers count from H₂ dissolved in the oxide, which could move that first error by 0.1 eV (6%) either way. Those are all in Si, SiGe, SiC or SiO₂, and no other material's, passivant's or step's energy was checked. On SiO₂ on strained Si₀.₅Ge₀.₅(001): The disorder of so small a cell leaves a built-in field of about 0.5 V/nm in the film, in HSE06, which shifts its levels with depth."}], "members": [{"member": "25%: a dangling bond on Si, backed by two Si and one Ge (a model of the Pb1 centre), with Si₀.₇₅Ge₀.₂₅", "HSE06": 2.69, "HISS": 2.91, "r²SCAN": 2.8, "RPBE": 2.59}, {"member": "50%: a dangling bond on Si, backed by two Si and one Ge (a model of the Pb1 centre), with Si₀.₅Ge₀.₅", "HSE06": 2.6, "HISS": 2.85, "r²SCAN": 2.67, "RPBE": 2.41}], "agreement": {"margin": 0.05, "all methods": {"on_each_member's_sign": {"agree": 2, "disagree": 0}, "on_each_pair's_order": {"agree": 1, "disagree": 0}}, "HISS against HSE06": {"on_each_member's_sign": {"agree": 2, "disagree": 0}, "on_each_pair's_order": {"agree": 1, "disagree": 0}, "mean_difference": 0.235, "mean_absolute_difference_as_percent_of_the_mean_size": 8.9, "mean_absolute_difference_in_changes_between_members_as_percent_of_their_mean_size": 33.3}, "r²SCAN against HSE06": {"on_each_member's_sign": {"agree": 2, "disagree": 0}, "on_each_pair's_order": {"agree": 1, "disagree": 0}, "mean_difference": 0.09, "mean_absolute_difference_as_percent_of_the_mean_size": 3.4, "mean_absolute_difference_in_changes_between_members_as_percent_of_their_mean_size": 44.4}, "RPBE against HSE06": {"on_each_member's_sign": {"agree": 2, "disagree": 0}, "on_each_pair's_order": {"agree": 1, "disagree": 0}, "mean_difference": -0.145, "mean_absolute_difference_as_percent_of_the_mean_size": 5.5, "mean_absolute_difference_in_changes_between_members_as_percent_of_their_mean_size": 100.0}}}, {"quantity": "the reverse barrier, in eV", "methods_and_checks": [{"for": ["25%: a dangling bond on Si, backed by two Si and one Ge (a model of the Pb1 centre), with Si₀.₇₅Ge₀.₂₅"], "about": "Plane-wave PAW DFT, with waves that fade out about a cutoff of 510 eV and end at 561, the one k-point (¼, ¼, ¼) and 0.01 eV of Gaussian smearing. A learned potential proposed each route, and r²SCAN and HSE06 each relaxed its ends and its elastic band, unless a member's note says otherwise. The other hybrids are single points on HSE06's path, and the other functionals on r²SCAN's. Each member has its own lowest route, so the partner atoms can differ, as well as what the series changes. A route has a start and an end. Each is this route's own local minimum, with the reactants or the products side by side, and their lowest form can lie well under it. Against 10 measured activation energies of H₂'s reaction with dangling bonds and of the H's loss, with zero-point terms, HSE06 was 0.35 eV off on average (16% of their size). That missed our marks, but beat predicting no change between like cases. The others' mean misses were: HISS 0.36 eV (17%), r²SCAN 0.39 eV (18%). At the Si and Ge of a channel, its barriers counted from H₂ in the gas were on average 0.33 eV too low (21%), and its energies to free an H atom 0.48 eV too high (18%). Some of the measured barriers count from H₂ dissolved in the oxide, which could move that first error by 0.1 eV (6%) either way. Those are all in Si, SiGe, SiC or SiO₂, and no other material's, passivant's or step's energy was checked. On SiO₂ on strained Si₀.₇₅Ge₀.₂₅(001): The disorder of so small a cell leaves a built-in field of about 0.5 V/nm in the film, in HSE06, which shifts its levels with depth. The alloy's order has two planes of pure Si and two of half Ge in turn, which a trend with depth will follow. The three planes beside interface 2 have no Ge."}, {"for": ["50%: a dangling bond on Si, backed by two Si and one Ge (a model of the Pb1 centre), with Si₀.₅Ge₀.₅"], "about": "Plane-wave PAW DFT, with waves that fade out about a cutoff of 510 eV and end at 561, the one k-point (¼, ¼, ¼) and 0.01 eV of Gaussian smearing. A learned potential proposed each route, and r²SCAN and HSE06 each relaxed its ends and its elastic band, unless a member's note says otherwise. The other hybrids are single points on HSE06's path, and the other functionals on r²SCAN's. Each member has its own lowest route, so the partner atoms can differ, as well as what the series changes. A route has a start and an end. Each is this route's own local minimum, with the reactants or the products side by side, and their lowest form can lie well under it. Against 10 measured activation energies of H₂'s reaction with dangling bonds and of the H's loss, with zero-point terms, HSE06 was 0.35 eV off on average (16% of their size). That missed our marks, but beat predicting no change between like cases. The others' mean misses were: HISS 0.36 eV (17%), r²SCAN 0.39 eV (18%). At the Si and Ge of a channel, its barriers counted from H₂ in the gas were on average 0.33 eV too low (21%), and its energies to free an H atom 0.48 eV too high (18%). Some of the measured barriers count from H₂ dissolved in the oxide, which could move that first error by 0.1 eV (6%) either way. Those are all in Si, SiGe, SiC or SiO₂, and no other material's, passivant's or step's energy was checked. On SiO₂ on strained Si₀.₅Ge₀.₅(001): The disorder of so small a cell leaves a built-in field of about 0.5 V/nm in the film, in HSE06, which shifts its levels with depth."}], "members": [{"member": "25%: a dangling bond on Si, backed by two Si and one Ge (a model of the Pb1 centre), with Si₀.₇₅Ge₀.₂₅", "HSE06": 0.27, "HISS": 0.25, "r²SCAN": 0.3, "RPBE": 0.34}, {"member": "50%: a dangling bond on Si, backed by two Si and one Ge (a model of the Pb1 centre), with Si₀.₅Ge₀.₅", "HSE06": 0.18, "HISS": 0.18, "r²SCAN": 0.2, "RPBE": 0.23}], "agreement": {"margin": 0.05, "all methods": {"on_each_member's_sign": {"agree": 2, "disagree": 0}, "on_each_pair's_order": {"agree": 1, "disagree": 0}}, "HISS against HSE06": {"on_each_member's_sign": {"agree": 2, "disagree": 0}, "on_each_pair's_order": {"agree": 1, "disagree": 0}, "mean_difference": -0.01, "mean_absolute_difference_as_percent_of_the_mean_size": 4.4, "mean_absolute_difference_in_changes_between_members_as_percent_of_their_mean_size": 22.2}, "r²SCAN against HSE06": {"on_each_member's_sign": {"agree": 2, "disagree": 0}, "on_each_pair's_order": {"agree": 1, "disagree": 0}, "mean_difference": 0.025, "mean_absolute_difference_as_percent_of_the_mean_size": 11.1, "mean_absolute_difference_in_changes_between_members_as_percent_of_their_mean_size": 11.1}, "RPBE against HSE06": {"on_each_member's_sign": {"agree": 2, "disagree": 0}, "on_each_pair's_order": {"agree": 1, "disagree": 0}, "mean_difference": 0.06, "mean_absolute_difference_as_percent_of_the_mean_size": 26.7, "mean_absolute_difference_in_changes_between_members_as_percent_of_their_mean_size": 22.2}}}, {"quantity": "the reaction energy, in eV", "methods_and_checks": [{"for": ["25%: a dangling bond on Si, backed by two Si and one Ge (a model of the Pb1 centre), with Si₀.₇₅Ge₀.₂₅"], "about": "Plane-wave PAW DFT, with waves that fade out about a cutoff of 510 eV and end at 561, the one k-point (¼, ¼, ¼) and 0.01 eV of Gaussian smearing. A learned potential proposed each route, and r²SCAN and HSE06 each relaxed its ends and its elastic band, unless a member's note says otherwise. The other hybrids are single points on HSE06's path, and the other functionals on r²SCAN's. Each member has its own lowest route, so the partner atoms can differ, as well as what the series changes. A route has a start and an end. Each is this route's own local minimum, with the reactants or the products side by side, and their lowest form can lie well under it. Against 10 measured activation energies of H₂'s reaction with dangling bonds and of the H's loss, with zero-point terms, HSE06 was 0.35 eV off on average (16% of their size). That missed our marks, but beat predicting no change between like cases. The others' mean misses were: HISS 0.36 eV (17%), r²SCAN 0.39 eV (18%). At the Si and Ge of a channel, its barriers counted from H₂ in the gas were on average 0.33 eV too low (21%), and its energies to free an H atom 0.48 eV too high (18%). Some of the measured barriers count from H₂ dissolved in the oxide, which could move that first error by 0.1 eV (6%) either way. Those are all in Si, SiGe, SiC or SiO₂, and no other material's, passivant's or step's energy was checked. On SiO₂ on strained Si₀.₇₅Ge₀.₂₅(001): The disorder of so small a cell leaves a built-in field of about 0.5 V/nm in the film, in HSE06, which shifts its levels with depth. The alloy's order has two planes of pure Si and two of half Ge in turn, which a trend with depth will follow. The three planes beside interface 2 have no Ge."}, {"for": ["50%: a dangling bond on Si, backed by two Si and one Ge (a model of the Pb1 centre), with Si₀.₅Ge₀.₅"], "about": "Plane-wave PAW DFT, with waves that fade out about a cutoff of 510 eV and end at 561, the one k-point (¼, ¼, ¼) and 0.01 eV of Gaussian smearing. A learned potential proposed each route, and r²SCAN and HSE06 each relaxed its ends and its elastic band, unless a member's note says otherwise. The other hybrids are single points on HSE06's path, and the other functionals on r²SCAN's. Each member has its own lowest route, so the partner atoms can differ, as well as what the series changes. A route has a start and an end. Each is this route's own local minimum, with the reactants or the products side by side, and their lowest form can lie well under it. Against 10 measured activation energies of H₂'s reaction with dangling bonds and of the H's loss, with zero-point terms, HSE06 was 0.35 eV off on average (16% of their size). That missed our marks, but beat predicting no change between like cases. The others' mean misses were: HISS 0.36 eV (17%), r²SCAN 0.39 eV (18%). At the Si and Ge of a channel, its barriers counted from H₂ in the gas were on average 0.33 eV too low (21%), and its energies to free an H atom 0.48 eV too high (18%). Some of the measured barriers count from H₂ dissolved in the oxide, which could move that first error by 0.1 eV (6%) either way. Those are all in Si, SiGe, SiC or SiO₂, and no other material's, passivant's or step's energy was checked. On SiO₂ on strained Si₀.₅Ge₀.₅(001): The disorder of so small a cell leaves a built-in field of about 0.5 V/nm in the film, in HSE06, which shifts its levels with depth."}], "members": [{"member": "25%: a dangling bond on Si, backed by two Si and one Ge (a model of the Pb1 centre), with Si₀.₇₅Ge₀.₂₅", "HSE06": 2.41, "HISS": 2.66, "r²SCAN": 2.5, "RPBE": 2.25}, {"member": "50%: a dangling bond on Si, backed by two Si and one Ge (a model of the Pb1 centre), with Si₀.₅Ge₀.₅", "HSE06": 2.41, "HISS": 2.67, "r²SCAN": 2.47, "RPBE": 2.17}], "agreement": {"margin": 0.05, "all methods": {"on_each_member's_sign": {"agree": 2, "disagree": 0}, "on_each_pair's_order": {"agree": 0, "disagree": 0, "too_close_to_tell": 1}}, "HISS against HSE06": {"on_each_member's_sign": {"agree": 2, "disagree": 0}, "on_each_pair's_order": {"agree": 0, "disagree": 0, "too_close_to_tell": 1}, "mean_difference": 0.255, "mean_absolute_difference_as_percent_of_the_mean_size": 10.6, "mean_absolute_difference_in_changes_between_members_as_percent_of_their_mean_size": null}, "r²SCAN against HSE06": {"on_each_member's_sign": {"agree": 2, "disagree": 0}, "on_each_pair's_order": {"agree": 0, "disagree": 0, "too_close_to_tell": 1}, "mean_difference": 0.075, "mean_absolute_difference_as_percent_of_the_mean_size": 3.1, "mean_absolute_difference_in_changes_between_members_as_percent_of_their_mean_size": null}, "RPBE against HSE06": {"on_each_member's_sign": {"agree": 2, "disagree": 0}, "on_each_pair's_order": {"agree": 0, "disagree": 0, "too_close_to_tell": 1}, "mean_difference": -0.2, "mean_absolute_difference_as_percent_of_the_mean_size": 8.3, "mean_absolute_difference_in_changes_between_members_as_percent_of_their_mean_size": null}}}, {"quantity": "the top's height over the separated reactants, with the site neutral, any molecule in the gas and any carrier at the band edge of the material that each member names, in eV", "methods_and_checks": [{"for": ["25%: a dangling bond on Si, backed by two Si and one Ge (a model of the Pb1 centre), with Si₀.₇₅Ge₀.₂₅"], "about": "Plane-wave PAW DFT, with waves that fade out about a cutoff of 510 eV and end at 561, the one k-point (¼, ¼, ¼) and 0.01 eV of Gaussian smearing. A learned potential proposed each route, and r²SCAN and HSE06 each relaxed its ends and its elastic band, unless a member's note says otherwise. The other hybrids are single points on HSE06's path, and the other functionals on r²SCAN's. Each member has its own lowest route, so the partner atoms can differ, as well as what the series changes. A route has a start and an end. Each is this route's own local minimum, with the reactants or the products side by side, and their lowest form can lie well under it. Against 10 measured activation energies of H₂'s reaction with dangling bonds and of the H's loss, with zero-point terms, HSE06 was 0.35 eV off on average (16% of their size). That missed our marks, but beat predicting no change between like cases. The others' mean misses were: HISS 0.36 eV (17%), r²SCAN 0.39 eV (18%). At the Si and Ge of a channel, its barriers counted from H₂ in the gas were on average 0.33 eV too low (21%), and its energies to free an H atom 0.48 eV too high (18%). Some of the measured barriers count from H₂ dissolved in the oxide, which could move that first error by 0.1 eV (6%) either way. Those are all in Si, SiGe, SiC or SiO₂, and no other material's, passivant's or step's energy was checked. On SiO₂ on strained Si₀.₇₅Ge₀.₂₅(001): The disorder of so small a cell leaves a built-in field of about 0.5 V/nm in the film, in HSE06, which shifts its levels with depth. The alloy's order has two planes of pure Si and two of half Ge in turn, which a trend with depth will follow. The three planes beside interface 2 have no Ge."}, {"for": ["50%: a dangling bond on Si, backed by two Si and one Ge (a model of the Pb1 centre), with Si₀.₅Ge₀.₅"], "about": "Plane-wave PAW DFT, with waves that fade out about a cutoff of 510 eV and end at 561, the one k-point (¼, ¼, ¼) and 0.01 eV of Gaussian smearing. A learned potential proposed each route, and r²SCAN and HSE06 each relaxed its ends and its elastic band, unless a member's note says otherwise. The other hybrids are single points on HSE06's path, and the other functionals on r²SCAN's. Each member has its own lowest route, so the partner atoms can differ, as well as what the series changes. A route has a start and an end. Each is this route's own local minimum, with the reactants or the products side by side, and their lowest form can lie well under it. Against 10 measured activation energies of H₂'s reaction with dangling bonds and of the H's loss, with zero-point terms, HSE06 was 0.35 eV off on average (16% of their size). That missed our marks, but beat predicting no change between like cases. The others' mean misses were: HISS 0.36 eV (17%), r²SCAN 0.39 eV (18%). At the Si and Ge of a channel, its barriers counted from H₂ in the gas were on average 0.33 eV too low (21%), and its energies to free an H atom 0.48 eV too high (18%). Some of the measured barriers count from H₂ dissolved in the oxide, which could move that first error by 0.1 eV (6%) either way. Those are all in Si, SiGe, SiC or SiO₂, and no other material's, passivant's or step's energy was checked. On SiO₂ on strained Si₀.₅Ge₀.₅(001): The disorder of so small a cell leaves a built-in field of about 0.5 V/nm in the film, in HSE06, which shifts its levels with depth."}], "members": [{"member": "25%: a dangling bond on Si, backed by two Si and one Ge (a model of the Pb1 centre), with Si₀.₇₅Ge₀.₂₅", "HSE06": 2.69, "HISS": 2.91, "r²SCAN": 2.8, "RPBE": 2.58}, {"member": "50%: a dangling bond on Si, backed by two Si and one Ge (a model of the Pb1 centre), with Si₀.₅Ge₀.₅", "HSE06": 2.6, "HISS": 2.85, "r²SCAN": 2.67, "RPBE": 2.4}], "agreement": {"margin": 0.05, "all methods": {"on_each_member's_sign": {"agree": 2, "disagree": 0}, "on_each_pair's_order": {"agree": 1, "disagree": 0}}, "HISS against HSE06": {"on_each_member's_sign": {"agree": 2, "disagree": 0}, "on_each_pair's_order": {"agree": 1, "disagree": 0}, "mean_difference": 0.235, "mean_absolute_difference_as_percent_of_the_mean_size": 8.9, "mean_absolute_difference_in_changes_between_members_as_percent_of_their_mean_size": 33.3}, "r²SCAN against HSE06": {"on_each_member's_sign": {"agree": 2, "disagree": 0}, "on_each_pair's_order": {"agree": 1, "disagree": 0}, "mean_difference": 0.09, "mean_absolute_difference_as_percent_of_the_mean_size": 3.4, "mean_absolute_difference_in_changes_between_members_as_percent_of_their_mean_size": 44.4}, "RPBE against HSE06": {"on_each_member's_sign": {"agree": 2, "disagree": 0}, "on_each_pair's_order": {"agree": 1, "disagree": 0}, "mean_difference": -0.155, "mean_absolute_difference_as_percent_of_the_mean_size": 5.9, "mean_absolute_difference_in_changes_between_members_as_percent_of_their_mean_size": 100.0}}}]}